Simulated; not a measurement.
{"formula": "SrGdAuTe3", "space_group": "Cmcm", "property": "magnetic ordering temperature, exchange couplings and magnons", "method": {"name": "r²SCAN+rVV10 fit to collinear orders' energies, with a classical Monte Carlo", "program": "The DFT code and UppASD 6.0.2", "known_error": "Our tests had too few crystals with such spins to give its error."}, "notes": ["These values belong to the calculated collinear order, which may well not be the real one, and another order would have others.", "The couplings are from the energies of collinear orders, with the relaxed crystal held. 12 runs were made, in cells of up to 24 atoms. The k-meshes have 32 to 81 points.", "The Curie–Weiss temperature is much rougher than an ordering temperature, and can have the wrong sign where couplings compete.", "With the same couplings, quantum spins S would have mean-field and Curie–Weiss temperatures (S + 1)/S times as large as these classical ones.", "The model leaves out the spins' dipolar energy, which matters where they order at a few kelvin.", "The values leave out spin–orbit coupling.", "The remaining notes are on the crystal's structure and ground state.", "Without spin–orbit coupling, a narrow gap in r²SCAN+rVV10 of a compound of Sb, Te, Hg or Tl can be too wide as well as too narrow.", "With spin–orbit coupling a gap in r²SCAN+rVV10 is usually too narrow, so it needn't be nearer the real one than the gap without.", "r²SCAN+rVV10 can choose the wrong magnetic order, or give one to a crystal that really has none."], "caution": "Some of these results are doubtful; see the notes after them.", "structure": {"cell": {"a": 4.373, "b": 14.658, "c": 11.388}, "sites": [["Sr", "4c", 0, 0.2371, 0.25], ["Gd", "4a", 0, 0, 0], ["Au", "4c", 0, 0.5325, 0.25], ["Te", "4c", 0, 0.9119, 0.25], ["Te", "8f", 0, 0.3549, 0.5567]], "relaxed_in": "r²SCAN+rVV10", "starting_structure": "a calculated one from the Alexandria database"}, "values": {"neel_temperature_K": null}, "ground_state": {"method": "r²SCAN+rVV10", "program": "dft", "energy_above_hull_meV_per_atom": 4, "magnetic_order": "antiferromagnetic", "kind_of_order_is_decided_in_this_method": false}, "notes_on_the_results": {"notes": ["The fit is too poor for any of the figures below to be given as a value. Such a misfit comes from couplings of more than two spins, from orbitals that are filled differently in different orders, or from longer couplings than could be fitted.", "They are fitted to E = −Σ J e·e over pairs of unit vectors, so a positive J favours parallel spins. There are 4 couplings, out to 7.6 Å, which take in those of longer bonds. The model lacks a coupling between spins two steps apart along a row of neighbours, at 8.7 Å, which no order in a merely doubled cell can show. The fit misses the energies by 0.07 meV per spin, where those energies span 0.62 meV per spin. The spins are Gd 7.0 μB, by the orders' net moments.", "The chief couplings in meV, each with the first atom's number of such neighbours and how their spins lie: Gd–Gd +0.11 (2 at 4.37 Å, parallel), +0.10 (2 at 5.69 Å, opposed), −0.09 (4 at 7.18 Å, opposed), −0.05 (4 at 7.65 Å, parallel).", "All of one atom's couplings add up to: Gd +0.19 meV. In such a sum each counts as positive where it favours this order. In the model, parallel spins lie 0.15 meV per spin above this order, with the structure held.", "Cooled in UppASD, the model ends in another collinear order, 0.19 meV per spin below this order. That gain is 66.9% of the cooled state's energy. In that state the Gd–Gd pairs at 7.65 Å that are parallel in this order have a mean cosine of −1.00.", "In a classical Monte Carlo (UppASD) the cooled state orders at 1.6 K, against 2.2 K in mean field. That state isn't the collinear order that was calculated. The Curie–Weiss temperature is −0.47 K for these classical spins.", "The remaining notes are on the crystal's structure and ground state.", "The magnetic order is undecided, since the lowest states are too close to rank with confidence.", "The gap depends on the order: in r²SCAN+rVV10 and on the same k-points, another state, with a net moment of 7.0 μB per formula unit, has a gap that is 0.17 eV narrower."]}, "run_times": {"this_property": ["r²SCAN+rVV10 single point, 12 runs (spin-polarised): from 9 s (12 atoms, 81 k-points) to 73 s (24 atoms, 32 k-points) on 16 vCPUs, summing to 8.1 min.", "UppASD, classical Heisenberg Monte Carlo temperature scan with the model's ground state (2 spins and 12 couplings per cell, supercells of some thousands of spins): 25 s on 16 vCPUs (AMD EPYC).", "Together these used 2.3 vCPU-hours."]}}